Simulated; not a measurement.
{"formula": "Ag3Zn4", "space_group": "I4/mmm", "property": "relaxed structure and formation energy", "method": {"name": "r²SCAN", "program": "dft", "known_error": "On alloys and other crystals with few anions or none in our tests, it missed measured formation enthalpies by 0.05 eV per atom and volumes by 1.5% on average. Its competing phases and elements may have used any of our builds. Put on one zero, their energies agreed within 0.13 meV per atom in nine of ten, but about one magnetic run in fifty ended in another state."}, "notes": ["A learned potential took the relaxation's first steps, and DFT finished it. No distortion of lower symmetry was looked for, except any that an order of spins or orbitals brings, so the crystal may be unstable against one.", "The hull is built from a list of measured and predicted phases of these elements, in the same method. Most of those were relaxed by a learned potential and then loosely by DFT, which in a few left the potential's cell as it was.", "In our tests the cohesive energies of 22 transition metals missed by 0.4 eV per atom on average, and a compound carries its elements' errors in proportion.", "The states at the Fermi level are averaged over about 0.1 eV.", "A label such as Ag1 counts that element's sites, in the structure's order.", "The formation energy is relative to fcc Ag and hcp Zn."], "structure": {"cell": {"a": 2.912, "c": 25.39}, "sites": [["Ag", "2a", 0, 0, 0], ["Ag", "4e", 0, 0, 0.2908], ["Zn", "4e", 0, 0, 0.1376], ["Zn", "4e", 0, 0, 0.4276]], "relaxed_in": "r²SCAN", "before_relaxation": {"source": "a calculated one from the Alexandria database", "space_group": "I4/mmm", "cell": {"a": 2.979, "c": 25.306}, "sites": [["Ag", "2a", 0, 0, 0], ["Ag", "4e", 0, 0, 0.2906], ["Zn", "4e", 0, 0, 0.1382], ["Zn", "4e", 0, 0, 0.4278]]}}, "values": {"formation_energy_eV_per_atom": -0.021, "energy_above_hull_meV_per_atom": 29, "cohesive_energy_eV_per_atom": 2.09, "band_gap_eV": 0.0, "states_at_fermi_level_per_eV_per_atom": 0.24, "unenhanced_sommerfeld_coefficient_mJ_per_K2_per_mol_of_atoms": 0.57, "density_g_per_cm3": 9.03, "volume_Å3_per_atom": 15.38, "magnetic_order": "none", "dimensions_of_bonding": 3, "is_polar": false, "nearest_neighbours_Å": {"Zn–Zn": 2.64, "Ag–Zn": 2.75}, "neighbours": {"Ag1": "8 Zn at 2.76 Å and 4 Ag at 2.91 Å [cuboctahedron]", "Ag2": "4 Zn at 2.75 Å and 8 Ag (4 at 2.91 and 4 at 2.92 Å) [cuboctahedron]", "Zn1": "8 Zn (4 at 2.64 and 4 at 2.91 Å) and 4 Ag at 2.75 Å [cuboctahedron]", "Zn2": "8 Zn (4 at 2.64 and 4 at 2.91 Å) and 4 Ag at 2.76 Å [cuboctahedron]"}, "lowest_mixture_of_other_formulas": [{"formula": "Ag6Zn7", "space_group": "R-3m", "share_of_atoms": 0.743, "formation_energy_eV_per_atom": -0.052, "structure_is_from": "Alexandria"}, {"formula": "AgZn2", "space_group": "Fd-3m", "share_of_atoms": 0.257, "formation_energy_eV_per_atom": -0.048, "structure_is_by_analogy": true}], "energy_above_that_mixture_meV_per_atom": 29}, "notes_on_the_results": {"notes": ["Another structure of this formula, one from OQMD in space group P6_3/m, lies 11 meV per atom below the crystal. That structure has a formation energy of −0.032 eV per atom and 15.4 Å³ per atom, and is listed with 14 atoms in its primitive cell. On its own mesh of k-points, that structure's gap is zero in r²SCAN.", "No lower state came from starting with parallel spins."]}, "run_times": {"relaxation_and_ground_state": ["The learned potential PET-MAD, first guess at the structure, which DFT may not use (7 atoms): 12 s on 4 vCPUs (AMD EPYC).", "r²SCAN single point, 5 runs (7 atoms): from 8 s (81 k-points, spin-polarised) to 18 s (784 k-points) on 4 vCPUs (Intel Xeon), summing to 62 s.", "r²SCAN relaxation (7 atoms, 324 k-points, 6 steps): 25 s on 4 vCPUs (Intel Xeon).", "r²SCAN single point with band energies (7 atoms, 400 k-points, bands at 198 k-points): 30 s on 4 vCPUs (Intel Xeon).", "Together these used 8.6 vCPU-minutes."]}}